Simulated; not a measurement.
{"formula": "Bi7O5F11", "space_group": "C2", "property": "the gap and the moments in a hybrid functional", "method": {"name": "a hybrid functional, starting from the crystal as relaxed in r²SCAN", "program": "dft", "settings": {"hybrid": "r2SCAN0"}, "run_in": "r²SCAN0", "as_run": ["The DFT code calculated the crystal as relaxed in r²SCAN, with no atom moved, in r²SCAN0, which has 25% exact exchange at every range, with the rest of exchange and correlation from r²SCAN."], "in_general": "Bands and any moments are made self-consistent in the hybrid from the ground state's magnetic order, with atoms held and without spin–orbit coupling. The less a crystal screens, the more exact exchange it needs. In our tests against 125 nonmagnetic solids' measured gaps, HSE06 was mostly nearer where PBE0 gave under 5 eV, which averaged 0.5 too wide. PBE0 was nearer above. Beyond 6.5 eV both fell short. The DFT code gives the levels and the moments, and our own scripts find the band edges among them.", "caveats": ["Spin–orbit coupling, which is left out, may narrow this gap. In our tests on 266 insulators with bismuth, pooled over methods from PBE and r²SCAN to hybrids and G₀W₀, it took 0.45 eV off the gap in the median, and up to 1.7."]}, "notes": ["The DFT code calculated the crystal as relaxed in r²SCAN, with no atom moved, in r²SCAN0, which has 25% exact exchange at every range, with the rest of exchange and correlation from r²SCAN."], "values": {"band_gap_by_r²SCAN0_in_eV": 6.37}, "structure": {"cell": {"a": 13.547, "b": 5.536, "c": 9.178, "beta": 95.73}, "sites": [["Bi", "2a", 0, 0, 0], ["Bi", "4c", 0.0693, 0.6078, 0.7119], ["Bi", "4c", 0.1251, 0.0232, 0.4206], ["Bi", "4c", 0.193, 0.5953, 0.1392], ["O", "2b", 0, 0.8096, 0.5], ["O", "4c", 0.0573, 0.8233, 0.2257], ["O", "4c", 0.107, 0.7295, 0.9499], ["F", "2b", 0, 0.3037, 0.5], ["F", "4c", 0.0578, 0.3321, 0.2169], ["F", "4c", 0.1418, 0.972, 0.6918], ["F", "4c", 0.179, 0.2434, 0.981], ["F", "4c", 0.1894, 0.6587, 0.4643], ["F", "4c", 0.2439, 0.9671, 0.2419]], "relaxed_in": "r²SCAN", "starting_structure": "a measured one from the Crystallography Open Database"}, "notes_on_the_results": {"notes": ["Band gap (r²SCAN0): 6.37 eV, direct, at the zone-boundary point k = (1, 0, 0). The valence bands are as high at a point near k = (0.69, 0, 0.36), to within 0.01 eV. Spin–orbit coupling, which is left out, may narrow this gap. In our tests on 266 insulators with bismuth, pooled over methods from PBE and r²SCAN to hybrids and G₀W₀, it took 0.45 eV off the gap in the median, and up to 1.7. r²SCAN's own gap is 4.53 eV, from a point near k = (0, 0.35, 0.5) to the zone-boundary point k = (1, 0, 0), and its least direct gap is 4.55 eV. Here k is in the reciprocal axes of the conventional cell."]}, "run_times": {"this_calculation": ["r²SCAN0 single point with band energies (23 atoms, 24 k-points, bands at 6 k-points): 81 s on 16 vCPUs (AMD EPYC)."]}}